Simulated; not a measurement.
{"formula": "Ga4Bi3As", "space_group": "P-43m", "property": "Bader charges", "method": {"name": "r²SCAN+rVV10, with Bader's analysis of the density", "program": "our DFT code", "known_error": "In our tests on over 100 crystals, our DFT code's and VASP's mean charges of an element differed by 0.01 e in the median, and by about 0.3 e at most, in perchlorates, where our DFT code's match a calculation with all the electrons."}, "notes": ["A Bader charge is not an oxidation state: in a salt it's usually smaller, and in an alloy it also counts how the atoms share the space.", "Our own script averages the atoms' charges, and gives any maximum of the density on a bond between two like atoms of a non-metal or metalloid to those atoms.", "Electrons between the atoms, as in an electride, count as an atom's unless the density has a maximum there.", "The values leave out spin–orbit coupling."], "structure": {"cell": {"a": 6.149}, "sites": [["Ga", "4e", 0.2368, 0.2368, 0.2368], ["Bi", "3c", 0, 0.5, 0.5], ["As", "1a", 0, 0, 0]], "relaxed_in": "r²SCAN+rVV10", "starting_structure": "a calculated one from the Open Quantum Materials Database"}, "values": {"mean_charges_e": {"Ga": 0.39, "Bi": -0.29, "As": -0.68}, "mean_basin_volumes_Å3": {"Ga": 21.4, "Bi": 38.6, "As": 31.3}}, "ground_state": {"method": "r²SCAN+rVV10", "program": "our DFT code", "energy_above_hull_meV_per_atom": 47, "magnetic_order": "none"}, "notes_on_the_results": {"notes": ["The remaining notes are on the crystal's structure and ground state.", "Spin–orbit coupling takes the ground state's density of states at the Fermi level from 0.03 to 0.06 per eV per atom."]}, "run_times": {"this_property": ["Our DFT code, r²SCAN+rVV10 single point with Bader charges (8 atoms, 500 k-points): 22 s on 4 vCPUs (AMD EPYC)."]}}